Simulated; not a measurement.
{"formula": "Zr6FeBi2", "space_group": "P-62m", "property": "magnetic moments under pressure", "method": {"name": "r²SCAN, from cells of slightly less and more volume with the shape and atoms relaxed, at 0 K", "program": "dft", "known_error": "In our tests of r²SCAN on three strongly magnetic metals, the net moment's fall with pressure was within 12% of the measured one in two of them, but three times too small in YFe₂, and in 29 crystals whose d ln m/d ln V was 1 or more, another meta-GGA found no magnetic order in half, and typically differed by a factor of two in the rest."}, "notes": ["The values leave out spin–orbit coupling.", "The remaining notes are on the crystal's structure and ground state.", "r²SCAN can give a metal moments that are too large, or that the real one lacks, and can choose the wrong order."], "values": {"log_moment_slope_with_log_volume": 2.15, "hydrostatic_bulk_modulus_GPa": 104}, "structure": {"cell": {"a": 7.883, "c": 3.732}, "sites": [["Zr", "3f", 0.3953, 0, 0], ["Zr", "3g", 0.7645, 0, 0.5], ["Fe", "1a", 0, 0, 0], ["Bi", "2d", "1/3", "2/3", 0.5]], "relaxed_in": "r²SCAN", "starting_structure": "a calculated one from the Materials Project"}, "ground_state": {"method": "r²SCAN", "program": "dft", "energy_above_hull_meV_per_atom": 0, "magnetic_order": "antiferromagnetic"}, "notes_on_the_results": {"notes": ["With 2% less and more volume (steps of 0.02 in ln V), and the shape and atoms relaxed, in the same magnetic order, the pressure changes by +2.17 and −1.99 GPa, which is a bulk modulus of 104 GPa. Each 1% of volume changes a by 0.26% and c by 0.48%.", "The integral of the spin density's size, which is 0.34 μB per atom, changes by −4.39% when squeezed and by +4.21% when stretched, so d ln m/d ln V is 2.15."]}, "run_times": {"this_property": ["r²SCAN relaxation in a fixed cell, 8 runs (18 atoms, 240 k-points, spin-polarised): from 56 s (2 steps) to 1.9 min (4 steps) on 16 vCPUs (AMD EPYC), summing to 12 min."]}}